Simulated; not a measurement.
{"formula": "Rh(O2)F4", "space_group": "P-1", "property": "a calculation that gave no result", "of": {"calculation": "the phonons' Boltzmann equation", "settings": {"functional": "r2SCAN", "temperature": 300, "grain": 100}}, "method": {"name": "the phonons' Boltzmann equation, for the crystal as relaxed in r²SCAN+rVV10", "program": "dft"}, "notes": ["The remaining notes are on the crystal's structure and ground state.", "Without a U, the gap in r²SCAN+rVV10 of a compound with moments on an open d shell can be several times too narrow.", "r²SCAN+rVV10 can choose the wrong magnetic order, or give one to a crystal that really has none."], "caution": "Some of these results are doubtful; see the notes after them.", "structure": {"cell": {"a": 3.055, "b": 4.475, "c": 8.004, "alpha": 62.94, "beta": 87.61, "gamma": 90.79}, "sites": [["Rh", "1a", 0, 0, 0], ["O", "2i", 0.4871, 0.1259, 0.5074], ["F", "2i", 0.0155, 0.8232, 0.8287], ["F", "2i", 0.4852, 0.7133, 0.1372]], "relaxed_in": "r²SCAN+rVV10", "starting_structure": "a calculated one from the Alexandria database"}, "ground_state": {"method": "r²SCAN+rVV10", "program": "dft", "energy_above_hull_meV_per_atom": 47, "magnetic_order": "antiferromagnetic"}, "notes_on_the_results": {"notes": ["Those differ slightly, which adds to the error of any difference between the runs, and can by itself fail a check.", "The conductivity isn't settled, since in 27 of the 50 pairs of displaced supercells the electrons settled with other magnetic moments than the crystal's at rest.", "The remaining notes are on the crystal's structure and ground state.", "The crystal's relaxation moved far from the starting structure.", "The ground state leaves out spin–orbit coupling, which is strong on Rh, and can change or remove the moments, and with them the order and any gap."]}, "run_times": {"this_calculation": ["Drawing of randomly displaced supercells: 2 s on 4 vCPUs (AMD EPYC).", "r²SCAN+rVV10 single point, 10 runs (70 atoms, spin-polarised): from 16 min (18 k-points) to 1.9 h (24 k-points) on 32 vCPUs, summing to 8.3 h.", "r²SCAN+rVV10 single point, 18 runs (spin-polarised): from 4.5 min (42 atoms, 24 k-points) to 25 min (70 atoms, 32 k-points) on 16 vCPUs (AMD EPYC), summing to 3.1 h.", "r²SCAN+rVV10 single point, 76 runs (spin-polarised): from 61 s (42 atoms, 24 k-points) to 5.3 min (70 atoms, 24 k-points) on 16 vCPUs (AMD EPYC), summing to 2.8 h.", "r²SCAN+rVV10 single point, with its SCF unconverged, 8 runs (70 atoms, spin-polarised): from 16 min (18 k-points) to 29 min (36 k-points) on 16 vCPUs (AMD EPYC), summing to 2.8 h.", "Together these used 404 vCPU-hours."]}}